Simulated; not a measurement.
{"formula": "BaPd6In4", "space_group": "P-6m2", "property": "optical response and colour of a metal", "method": {"name": "r²SCAN", "program": "our DFT code", "known_error": "In our tests on 21 metals, its reflectance near 633 nm missed the measured one by 4 percentage points in the median, but by 19 to 28 in copper, TiN and AuAl₂, and in an earlier test by 38 in VN."}, "notes": ["The spectrum is that of independent particles, without local fields or spin–orbit coupling. The free electrons' damping isn't calculated, but taken as 0.1 eV. The transitions between bands are smeared by 0.1 eV, and their lifetimes, which would smooth peaks and dips, are left out.", "A reflectance is a flat surface's at normal incidence, and the colour is that of its mirror reflection in daylight. They and ε are means over polarisations. The film is free-standing and has that mean ε, and the sunlight is AM1.5G. The sphere is far smaller than the wavelength, and a value for a range is a mean over photon energy.", "The lowest plasmon is taken as the first energy at which ε₁ rises through zero with an ε₂ under 2, or under 5 if that zero is sharp."], "structure": {"cell": {"a": 7.733, "c": 4.269}, "sites": [["Ba", "1a", 0, 0, 0], ["Pd", "3j", 0.5351, 0.4649, 0], ["Pd", "3k", 0.2064, 0.7936, 0.5], ["In", "1c", "1/3", "2/3", 0], ["In", "3k", 0.7995, 0.2005, 0.5]], "relaxed_in": "r²SCAN", "starting_structure": "a calculated one from the Alexandria database"}, "values": {"unscreened_plasma_energy_of_free_electrons_eV": 3.74, "polarisation_of_plasmon_and_onset": "none, as they are those of the mean ε", "lowest_plasmon_eV": null, "interband_onset_eV": null, "reflectance_percent": {"450 nm": 52, "550 nm": 57, "633 nm": 60, "650 nm": 59}, "permittivity_at_633_nm": {"ε1": -6.8, "ε2": 16}, "interband_ε2": {"0.5 eV": 82, "0.75 eV": 54, "1 eV": 45, "1.25 eV": 31, "1.5 eV": 20, "2 eV": 15, "3 eV": 9.1, "5 eV": 5.0}, "plasmonic_quality_−ε1/ε2_at_633_nm": 0.43, "colour_CIELAB": {"L*": 80, "a*": 1, "b*": 5, "C*": 5}, "sunlight_absorbed_by_an_opaque_piece_percent": 36, "daylight_through_a_10_nm_film_percent": 31, "width_of_hyperbolic_range_eV": 0.0, "absorption_of_a_small_sphere_in_water_um2_per_um3": {"400 to 700 nm": 23, "700 to 1350 nm": 5.2}, "mean_interband_ε2_from_800_to_2500_nm": 44}, "ground_state": {"method": "r²SCAN", "program": "our DFT code", "energy_above_hull_meV_per_atom": 76, "magnetic_order": "none"}, "repeats": [{"of": "a metal's optical spectrum", "report": ["Where the record gives no value, any figure that this repeat has for it isn't a value either.", "Optical spectrum by independent particles, in VASP with r²SCAN, on the structure that r²SCAN relaxed in our DFT code, without local fields or spin–orbit coupling. It takes from our DFT code what the highest bands add to ε₁. The free electrons' damping isn't calculated, but taken as 0.1 eV. VASP smears the transitions by 0.24 eV, against 0.1 in our DFT code, so more of the lowest ones' absorption can show at 0.5 eV.", "The free electrons' plasma energy is 3.73 eV (3.7 across c and 3.9 along c). The mean ε₁ first rises through zero at 6.08 eV, but with an ε₂ of 3.8 that is too damped to count as a plasmon. With such a loss a zero counts only if its width is under a fifth of its energy, and this one's width is more than that energy. The mean ε has no plasmon up to 24 eV.", "The transitions between bands give a mean ε₂ of 83 at 0.5 eV, 45 at 1 eV, 15 at 2 eV, 9.3 at 3 eV and 4.9 at 5 eV. It is already over 1 at 0.3 eV, the lowest energy that is looked at, so no onset is given.", "At 633 nm (1.96 eV) the mean ε is −6.8 + 16i, so that −ε₁/ε₂ is 0.43, and a flat surface reflects 60%, as a mean over polarisations. By axis it reflects 58% across c and 63% along c, a contrast of 6 points by the unrounded values.", "It reflects 52% at 450 nm, 57% at 550 nm and 60% at 650 nm. In daylight that is a lightness L* of 80, with a* = 0 (red is positive and green negative) and b* = 5 (yellow is positive and blue negative), for a chroma of 5.", "An opaque piece absorbs 36% of sunlight (AM1.5G), and a free film 10 nm thick, with its ε averaged over directions, would pass 31% of daylight.", "A sphere of it in water, far smaller than the wavelength, has a cross-section for absorption, in μm² for each μm³, of 22 from 400 to 700 nm and 5.1 from 700 to 1350 nm, as means over photon energy. It has no strong, clear peak between 0.5 and 5 eV, but rises to 87 by 5 eV. The sphere's plasmon needs ε₁ near −3.5 and a small ε₂.", "From 800 to 2500 nm the transitions between bands give a mean ε₂ of 46. Within that range their ε₂ is 83 at 0.5 eV, 61 at 0.75 eV, 45 at 1 eV, 31 at 1.25 eV and 21 at 1.5 eV.", "From 5.88 eV to 6.37 eV, ε₁ is negative for one polarisation and positive for another, and that is the widest of several such stretches. But to count as hyperbolic it has to be larger in size than ε₂ in both, and no such range is 0.05 eV wide. Within that stretch it comes nearest at 6.24 eV, where ε is 0.19 + 3.9i across c and −0.18 + 3.4i along c.", "These values are from the mean of the spectra on several k-meshes, whose plasma energies are 3.7, 3.7 and 3.8 eV."]}], "notes_on_the_results": {"notes": ["The free electrons' plasma energy is 3.74 eV (3.8 across c and 3.7 along c). The mean ε₁ first rises through zero at 5.81 eV, but with an ε₂ of 3.7 that is too damped to count as a plasmon. With such a loss a zero counts only if its width is under a fifth of its energy, and this one's width is 4.03 eV. The mean ε has no plasmon up to 24 eV.", "The mean ε₂ of the transitions between bands is already over 1 at 0.3 eV, the lowest energy that is looked at, so no onset is given.", "At 633 nm, depending on the polarisation, it reflects 57% across c and 65% along c, a contrast of 8 points.", "The absorption of a small sphere of it in water has no strong, clear peak between 0.5 and 5 eV, but rises to 88 μm² per μm³ by 5 eV. The sphere's plasmon needs ε₁ near −3.5 and a small ε₂.", "From 5.78 eV to 6.35 eV, ε₁ is negative for one polarisation and positive for another, and that is the widest of several such stretches. But to count as hyperbolic it has to be larger in size than ε₂ in both, and no such range is 0.05 eV wide. Within that stretch it comes nearest at 6.16 eV, where ε is 0.28 + 3.9i across c and −0.38 + 3.5i along c."]}, "run_times": {"this_property": ["Our DFT code, r²SCAN single point with independent-particle optics (11 atoms, 360 k-points, 187 bands, k·p interpolation between the k-points): 2.1 min on 4 vCPUs (Intel Xeon)."]}}